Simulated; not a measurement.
{"property": "core-level binding energies and their shifts (XPS)", "surface": "hydroxylated monoclinic HfO₂(-111), with 2.3 terminal OH, 2.3 bridging OH and 2.3 H₂O per nm²", "species": "C4F6 (hexafluorobutadiene), after a reaction on the surface. It is split into F (bonded to the surface's Hf) and C4F5 (bonded to the surface's O). Within the adsorbate 1 C–F bond opened. Within the slab 1 Hf–O and 1 O–H bonds opened and 1 O–H bond formed.", "structure_from": "r²SCAN+rVV10 in our DFT code relaxed it, after a search with a learned potential. That search was for the whole adsorbate and met this product on the way, so other products may lie lower, and the barrier to it wasn't calculated. In that functional it lies at -2.47 eV from the clean slab and the free adsorbate.", "series": ["Core levels of the products of the adsorption of the fluorocarbons on hydroxylated monoclinic HfO₂(-111), with 2.3 terminal OH, 2.3 bridging OH and 2.3 H₂O per nm², changing the carbon frame", "Core levels of the products of the adsorption of C4F6 on monoclinic HfO₂(-111), changing how the surface is ended"], "slab": "The slab was cut from the bulk crystal, with 3 trilayers, of which the lowest is held. Water was partly split on it, at places that were sought with the learned potential PET-MAD and ranked in r²SCAN+rVV10. Its back has the same ending, which is held too. Here its cell has 24 H, 84 O, 36 Hf, 6 F and 4 C in all, on 1.31 nm², which makes 0.76 of the added species per nm².", "definition": "A binding energy is the energy that takes one electron out of that atom's core shell, with the other electrons relaxed and the nuclei held, as in the main line of an X-ray photoelectron spectrum (XPS). It counts from the clean face's vacuum level, with the substrate's own lines held where they are on the clean face, as spectra are aligned in practice. A measured spectrum counts from the sample's Fermi level, and so lies several eV lower, so it's the distances between the lines here, the substrate's included, that compare with one. A shift is this line less the other, so that a positive one is a higher binding energy. Its initial-state part is the change in the depth of the shell's Kohn–Sham level without a hole, and its final-state part is the rest, which is negative where the hole is better screened. Satellites, multiplets and vibrations are left out.", "method": "Plane-wave PAW DFT in VASP 6.6.1, in r²SCAN, HSE06 and PBEsol, all on that one structure, with a cutoff of 450 eV, real-space projectors, Gaussian smearing of 0.05 eV, the Γ point, and the Coulomb kernel cut off across the vacuum. The PAW files are H, O, Hf_sv_GW, F and C. Each energy is the difference of two self-consistent total energies, with and without the hole (ΔSCF). The hole is spherical and has no spin, and the rest of the core is frozen. The runs have no spin. The electron leaves the slab. Our own classical correction turns the thin slab, with a hole in every cell, into a thick solid with one hole. It treats the hole as a charge in a layered dielectric (after Komsa and Pasquarello, Phys. Rev. Lett. 110, 095505, 2013), whose permittivity is the slab's own answer to a field in r²SCAN. With a hole the bands' fillings are held, with few or no empty bands, so VASP's warnings of too few bands and of their order are expected. The energy is minimised until a step gains under 3 meV, or for at most 16 steps (twice, if those still gain over 30), in PBEsol from the ground state's orbitals, and then in each other functional from the last one's. That aims at the state which grows out of the ground state, though where the hole pulls an empty level down, electrons can drift into it. Charges are Bader's, from critic2, and count the hole's own. They're only a rough guide to a shift, since a hole makes its atom's basin swell, and the border between two atoms of one element moves easily. So a species' gain of Bader electrons overstates what the hole draws from the slab, most of all where its atom is bonded to the surface. A bond here is a distance within about 0.4 Å of the sum of two covalent radii.", "scale": "The calculation gives only differences, so each functional is made to match one measured line of each element, which no shift depends on: F 1s at 694.31 eV in HF gas (as given by Beach, 1985); C 1s at 290.84 eV in CH4 gas (as given by Wang and Chong, 2025); Hf 4f7/2 at 14.2 eV from the Fermi level in hafnium (as given by the X-Ray Data Booklet), with HSE06 made to match r²SCAN on HfCl4 gas instead; O 1s at 539.9 eV in H2O gas (as given by Ozaki et al., 2016). ", "known_errors": "Our lab check was on OH, water and small molecules on oxides, half of them on TiO₂. r²SCAN missed 14 measured shifts between two lines of one element in one sample by 0.30 eV on average, or 11% of their mean size (HSE06 by 0.31 eV and PBEsol by 0.29 eV), and by 1.1 at most, and had the right sign in 14 of the 14 of 0.2 eV or more. It missed 4 distances between lines of unlike elements by 0.34 eV on average, or 0.16% (HSE06 by 0.26 eV and PBEsol by 0.53 eV), and by 0.5 at most. That met our own marks. It had no case like this one, with such a species on this sort of substrate, so these values' errors may be larger. A transition metal's own line in a compound is less sure: r²SCAN missed 6 measured shifts of Ti, Cr, Fe and Co between gases by 0.45 eV on average, or 18% (HSE06 by 0.30 eV). The scale of Hf is set in a metallic crystal, and carries over to other materials less well. On such scales r²SCAN's binding energies of gases were off from measurements by -0.1 to +0.1 eV for Sn, -1.2 to -0.3 eV for Ti, -1.1 to -0.3 eV for Cr, +0.3 to +0.4 eV for Fe and +0.2 to +0.9 eV for Co (at most 0.3%), and no other element was tested. A distance between such a line and another element's has that error too, and shifts between like compounds should be surer. On the molecules by which we chose the PAW files, r²SCAN's shifts differed on average from those of all-electron PySCF, whose whole core relaxes, by 0.03 eV for F (3%; 8 molecules; 0.01 eV in the final-state part alone), 0.05 eV for C (1%; 10 molecules; 0.03 eV in the final-state part alone), 0.04 eV for Hf (2%; 3 molecules; 0.25 eV in the final-state part alone) and 0.03 eV for O (2%; 8 molecules; 0.05 eV in the final-state part alone). In tests on a few insulators and semiconductors, a line moved by 0.03 eV on average and 0.16 at most with the holes twice as far apart, at the same coverage (21 holes, in PBEsol); by 0.03 eV on average and 0.10 at most with a thicker slab (9 holes, in PBEsol); by 0.01 eV on average and 0.08 at most with a finer k-mesh (15 holes, in PBEsol); by 0.03 eV on average and 0.13 at most with a cutoff of 600 eV and exact projectors (9 holes, in r²SCAN). Between our thin slabs of one compound, the distance of the substrate's own lines from each other varies by up to about 0.4 eV (0.7 in SrTiO₃). No shift of a surface species from a free molecule was checked against measurements, and such a one also has the error of the face's vacuum level. The lines are for this coverage, and include the field of the species in the other cells. In three PBEsol tests outside metals, a quarter of the coverage moved a line by 0.14 to 0.37 eV, or 14 to 27% of the species' change to the vacuum level. A line also depends on its structure: bonds 0.02 Å shorter moved one molecule's Hf 4f by 0.22 eV.", "substrate": {"about": "Its own lines are of a hole on one atom near the clean slab's middle, which is only 5 Å under its outermost atoms, moved by their initial-state shifts to the mean of that element's atoms there.", "binding_energy_eV": {"Hf 4f7/2": {"r²SCAN": 20.85, "HSE06": 20.83, "PBEsol": 20.5}, "O 1s": {"r²SCAN": 534.74, "HSE06": 534.72, "PBEsol": 534.89}}, "standard_deviation_of_those_atoms'_levels_in_r²SCAN_eV": {"Hf": 0.04, "O": 0.27}, "electronic_permittivity_in_the_slab's_middle_in_r²SCAN": 4.5, "change_of_the_vacuum_level_from_the_clean_face's_in_r²SCAN_eV": 0.49}, "lines": [{"line": "F 1s", "atom": "F1", "which_is": "F, bonded to 2 Hf of the surface", "atoms_like_it_with_itself": 1, "bond_lengths_ang": {"surface Hf": [2.1, 2.26]}, "hydrogen_bonds": ["accepted from O, 1.84 Å from the H"], "height_over_the_clean_face's_outermost_heavy_atom_ang": -1.1, "binding_energy_eV": {"r²SCAN": 689.68, "HSE06": 689.61, "PBEsol": 689.66}, "shifts": [{"from": "free C4F6's F bonded to C (the mean of 4 such atoms, at 694.78 eV in r²SCAN)", "eV": {"r²SCAN": -5.1, "HSE06": -5.22, "PBEsol": -5.1}, "initial-state_part_in_r²SCAN_eV": -3.05, "final-state_part_in_r²SCAN_eV": -2.05}], "in_r²SCAN": {"bader_charge_without_and_with_the_hole_e": [-0.78, -0.03], "species'_gain_of_bader_electrons_with_the_hole": 0.17, "correction_for_the_hole's_images_already_included_eV": 2.53}}, {"line": "C 1s", "atom": "C2", "which_is": "C in C4F5, bonded to C and F, and to O of the surface", "atoms_like_it_with_itself": 1, "bond_lengths_ang": {"C": [1.35], "F": [1.37], "surface O": [1.27]}, "height_over_the_clean_face's_outermost_heavy_atom_ang": 1.1, "binding_energy_eV": {"r²SCAN": 293.19, "HSE06": 293.42, "PBEsol": 293.05}, "shifts": [{"from": "free C4F6's C bonded to 2 F and C", "eV": {"r²SCAN": -2.9, "HSE06": -2.85, "PBEsol": -2.92}, "initial-state_part_in_r²SCAN_eV": -1.65, "final-state_part_in_r²SCAN_eV": -1.25}], "in_r²SCAN": {"bader_charge_without_and_with_the_hole_e": [1.18, 0.15], "species'_gain_of_bader_electrons_with_the_hole": 0.76, "correction_for_the_hole's_images_already_included_eV": 2.98}}, {"line": "F 1s", "atom": "F3", "which_is": "F in C4F5, bonded to C", "atoms_like_it_with_itself": 3, "bond_lengths_ang": {"C": [1.36]}, "height_over_the_clean_face's_outermost_heavy_atom_ang": 2.8, "binding_energy_eV": {"r²SCAN": 691.7, "HSE06": 691.76, "PBEsol": 691.67}, "shifts": [{"from": "free C4F6's F bonded to C (the weighted mean of 6 such atoms, at 694.07 eV in r²SCAN, which lie from 693.71 to 694.79)", "eV": {"r²SCAN": -2.36, "HSE06": -2.36, "PBEsol": -2.38}, "initial-state_part_in_r²SCAN_eV": -1.2, "final-state_part_in_r²SCAN_eV": -1.16}], "in_r²SCAN": {"bader_charge_without_and_with_the_hole_e": [-0.65, 0.06], "species'_gain_of_bader_electrons_with_the_hole": 0.15, "range_of_the_like_atoms'_initial-state_shifts_from_this_one_eV": [-0.13, 0.36], "correction_for_the_hole's_images_already_included_eV": 3.11}}, {"line": "F 1s", "atom": "F4", "which_is": "F in C4F5, bonded to C", "atoms_like_it_with_itself": 2, "bond_lengths_ang": {"C": [1.31]}, "height_over_the_clean_face's_outermost_heavy_atom_ang": 5.0, "binding_energy_eV": {"r²SCAN": 693.0, "HSE06": 693.06, "PBEsol": 692.97}, "shifts": [{"from": "free C4F6's F bonded to C (the mean of 4 such atoms, at 694.78 eV in r²SCAN)", "eV": {"r²SCAN": -1.78, "HSE06": -1.77, "PBEsol": -1.78}, "initial-state_part_in_r²SCAN_eV": -0.88, "final-state_part_in_r²SCAN_eV": -0.9}], "in_r²SCAN": {"bader_charge_without_and_with_the_hole_e": [-0.65, 0.07], "species'_gain_of_bader_electrons_with_the_hole": 0.15, "correction_for_the_hole's_images_already_included_eV": 3.3}}, {"line": "C 1s", "atom": "C5", "which_is": "C in C4F5, bonded to 2 C and F", "atoms_like_it_with_itself": 1, "bond_lengths_ang": {"C": [1.35, 1.43], "F": [1.37]}, "height_over_the_clean_face's_outermost_heavy_atom_ang": 1.8, "binding_energy_eV": {"r²SCAN": 291.41, "HSE06": 291.51, "PBEsol": 291.39}, "shifts": [{"from": "free C4F6's C bonded to 2 C and F", "eV": {"r²SCAN": -2.76, "HSE06": -2.81, "PBEsol": -2.71}, "initial-state_part_in_r²SCAN_eV": -1.34, "final-state_part_in_r²SCAN_eV": -1.42}], "in_r²SCAN": {"bader_charge_without_and_with_the_hole_e": [0.73, -0.6], "species'_gain_of_bader_electrons_with_the_hole": 0.23, "correction_for_the_hole's_images_already_included_eV": 2.98}}, {"line": "C 1s", "atom": "C6", "which_is": "C in C4F5, bonded to 2 C and F", "atoms_like_it_with_itself": 1, "bond_lengths_ang": {"C": [1.33, 1.43], "F": [1.36]}, "height_over_the_clean_face's_outermost_heavy_atom_ang": 2.9, "binding_energy_eV": {"r²SCAN": 292.19, "HSE06": 292.38, "PBEsol": 292.11}, "shifts": [{"from": "free C4F6's C bonded to 2 C and F", "eV": {"r²SCAN": -1.97, "HSE06": -1.95, "PBEsol": -1.99}, "initial-state_part_in_r²SCAN_eV": -0.93, "final-state_part_in_r²SCAN_eV": -1.04}], "in_r²SCAN": {"bader_charge_without_and_with_the_hole_e": [0.82, -0.57], "species'_gain_of_bader_electrons_with_the_hole": 0.17, "correction_for_the_hole's_images_already_included_eV": 3.16}}, {"line": "C 1s", "atom": "C7", "which_is": "C in C4F5, bonded to 2 F and C", "atoms_like_it_with_itself": 1, "bond_lengths_ang": {"F": [1.31, 1.31], "C": [1.33]}, "height_over_the_clean_face's_outermost_heavy_atom_ang": 4.0, "doubt": "Its energy was slow to settle, probably as electrons drifted into a level that the hole pulls down. So every functional's value may include some or all of that transfer, and a measured line may be split, or lie higher. ", "binding_energy_eV": {"r²SCAN": 294.02, "HSE06": 294.2, "PBEsol": 293.9}, "shifts": [{"from": "free C4F6's C bonded to 2 F and C", "eV": {"r²SCAN": -2.07, "HSE06": -2.07, "PBEsol": -2.06}, "initial-state_part_in_r²SCAN_eV": -0.94, "final-state_part_in_r²SCAN_eV": -1.13}], "in_r²SCAN": {"bader_charge_without_and_with_the_hole_e": [1.03, 0.26], "species'_gain_of_bader_electrons_with_the_hole": 0.19, "correction_for_the_hole's_images_already_included_eV": 3.14}}, {"line": "Hf 4f7/2", "atom": "Hf8", "which_is": "surface Hf bonded to 6 O, and to F of the species", "atoms_like_it_with_itself": 2, "bond_lengths_ang": {"O": [2.03, 2.08, 2.13, 2.14, 2.18, 2.23], "species F": [2.1]}, "height_over_the_clean_face's_outermost_heavy_atom_ang": -2.7, "binding_energy_eV": {"r²SCAN": 20.96, "HSE06": 20.95, "PBEsol": 20.6}, "shifts": [{"from": "the substrate's own line", "eV": {"r²SCAN": 0.11, "HSE06": 0.12, "PBEsol": 0.1}, "initial-state_part_in_r²SCAN_eV": -0.01, "final-state_part_in_r²SCAN_eV": 0.12}], "in_r²SCAN": {"bader_charge_without_and_with_the_hole_e": [2.65, 2.81], "range_of_the_like_atoms'_initial-state_shifts_from_this_one_eV": [0.0, 0.17], "correction_for_the_hole's_images_already_included_eV": 2.41}}, {"line": "O 1s", "atom": "O9", "which_is": "surface O bonded to Hf, and to C of the species", "atoms_like_it_with_itself": 1, "bond_lengths_ang": {"Hf": [2.17], "species C": [1.27]}, "hydrogen_bonds": ["accepted from O, 2.00 Å from the H"], "height_over_the_clean_face's_outermost_heavy_atom_ang": 0.2, "binding_energy_eV": {"r²SCAN": 536.72, "HSE06": 536.68, "PBEsol": 536.76}, "shifts": [{"from": "the substrate's own line", "eV": {"r²SCAN": 1.98, "HSE06": 1.96, "PBEsol": 1.87}, "initial-state_part_in_r²SCAN_eV": 1.05, "final-state_part_in_r²SCAN_eV": 0.93}], "in_r²SCAN": {"bader_charge_without_and_with_the_hole_e": [-1.27, -0.74], "correction_for_the_hole's_images_already_included_eV": 2.83}}, {"line": "O 1s", "atom": "O10", "which_is": "surface O bonded to 2 H and Hf", "atoms_like_it_with_itself": 1, "bond_lengths_ang": {"H": [0.97, 0.98], "Hf": [2.32]}, "hydrogen_bonds": ["donated to F, 1.84 Å from the H"], "height_over_the_clean_face's_outermost_heavy_atom_ang": -0.2, "binding_energy_eV": {"r²SCAN": 538.9, "HSE06": 538.92, "PBEsol": 538.75}, "shifts": [{"from": "the substrate's own line", "eV": {"r²SCAN": 4.17, "HSE06": 4.2, "PBEsol": 3.86}, "initial-state_part_in_r²SCAN_eV": 2.22, "final-state_part_in_r²SCAN_eV": 1.95}], "in_r²SCAN": {"bader_charge_without_and_with_the_hole_e": [-1.35, null], "correction_for_the_hole's_images_already_included_eV": 2.62}}], "agreement_of_the_functionals": {"shifts_whose_sign_they_agree_on": 9, "shifts_whose_sign_they_disagree_on": 0, "other_shifts_within_0.1_eV_of_zero_in_one_or_more": 1, "their_mean_span": "0.09 eV, or 3% of the shifts' mean size"}, "clean_face's_top_atoms'_binding_energies_in_r²SCAN_eV": ["O bonded to 2 H and Hf, 0.0 Å deep: 537.98", "Hf bonded to 6 O, 2.1 Å deep: 21.13", "O bonded to H and Hf, 0.3 Å deep: 535.97", "O bonded to H and 2 Hf, 1.0 Å deep: 536.33", "Hf bonded to 7 O, 2.6 Å deep: 21.05", "O bonded to 3 Hf, 1.7 Å deep: 534.41", "O bonded to 4 Hf, 3.0 Å deep: 535.10", "O bonded to 3 Hf, 2.3 Å deep: 534.28"], "structure": {"about": "In Å, with z along the outward normal. The atoms with lines are numbered, and the rest of the species and the slab's nearest atoms follow.", "cell_ang": [[11.87, 0.0, 0.0], [-4.945, 11.033, 0.0], [0.0, 0.0, 27.0]], "atoms": ["F1 0.00 0.00 0.00", "C2 -2.42 0.40 2.17", "F3 -5.31 -0.74 3.88", "F4 -3.79 -1.21 6.06", "C5 -3.60 0.53 2.83", "C6 -4.06 -0.20 3.96", "C7 -3.38 -0.42 5.09", "Hf8 0.94 -0.94 -1.62", "O9 -1.96 1.14 1.25", "O10 1.22 2.31 0.83", "F -1.62 -0.64 2.56", "F -4.42 1.54 2.39", "F -2.20 0.08 5.34", "H 2.11 2.07 1.15", "H 0.69 1.49 0.82", "H -1.69 3.13 1.36", "H -1.53 -2.33 1.45", "O -0.31 -2.49 -1.22", "O 2.68 -1.00 -0.48", "O 1.23 -0.81 -3.72", "O -0.80 0.01 -2.43", "Hf -1.87 0.90 -0.90", "O 2.02 -2.76 -2.17", "O 1.90 1.04 -1.94", "H -4.50 -0.93 1.33", "Hf 1.42 3.01 -1.38", "H -0.52 4.15 1.46", "O -0.53 2.45 -1.12", "O 3.41 2.70 -0.60", "O -2.96 2.76 -0.57", "H -6.85 1.45 1.18", "O -1.43 4.05 1.16", "H -6.52 -0.07 1.09", "O -1.72 -3.19 1.07", "O -2.79 -1.03 -0.62", "O -5.23 -1.00 0.71", "O 0.38 4.84 -1.02"]}, "run_times": ["the ground state of a slab in VASP, in PBEsol and then r²SCAN and then HSE06, with its answer to a field (154 atoms): 4,083 s on 16 vCPUs (AMD EPYC).", "a core hole of a slab in VASP, in PBEsol and then r²SCAN and then HSE06, 10 runs (154 atoms): 2,133 to 4,646 s each on 16 vCPUs (AMD EPYC, Intel Xeon)."]}